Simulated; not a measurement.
{"formula": "Mg2Rh4AlGe", "space_group": "P4/mmm", "property": "electron–phonon coupling and superconductivity", "method": {"name": "Harmonic phonons and their coupling to the electrons by linear response in r²SCAN, without spin–orbit coupling, and then the isotropic Eliashberg equations, with an assumed μ* of 0.13, the conventional value (arXiv:cond-mat/9604124), which we take at the phonons' root mean square energy", "program": "dft", "known_error": "In our tests on 39 superconductors it gave 0.3 to 5.5 times the measured transition temperature, and typically 1.3 times, on 20 its λ was typically 1.5 times the value inferred from experiment, and a few metals that hardly superconduct, or don't, got transitions of up to 12 K."}, "notes": ["The mesh of phonons stands for a supercell 12 Å wide. The electrons' smearing of 0.4 eV, with which the phonons were calculated, can hide a weak charge-density wave. For the sums over the Fermi surface, the phonons and their coupling were interpolated onto a much denser mesh.", "A transition temperature of zero means that none was found down to 0.1 K."], "structure": {"cell": {"a": 4.271, "c": 6.044}, "sites": [["Mg", "1a", 0, 0, 0], ["Mg", "1d", 0.5, 0.5, 0.5], ["Rh", "4i", 0, 0.5, 0.2478], ["Al", "1b", 0, 0, 0.5], ["Ge", "1c", 0.5, 0.5, 0]], "relaxed_in": "r²SCAN", "starting_structure": "a guess, made by putting other elements into another crystal's structure, and relaxing or resizing it with learned potentials"}, "values": {"electron_phonon_coupling_lambda": 0.06, "lambda_by_the_element_that_moves": {"Mg": 0.01, "Rh": 0.04, "Al": 0.01, "Ge": 0.01}, "three_lowest_branches_share_of_lambda_percent": 26, "most_strongly_coupled_share_of_the_zone_that_gives_half_of_lambda_percent": 32, "superconducting_temperature_K": 0.0, "superconducting_temperature_at_other_mu_star_K": {"0.10": 0, "0.16": 0}, "superconducting_temperature_anisotropic_K": 0.0, "sommerfeld_coefficient_with_phonon_enhancement_mJ_per_K2_per_mol_of_formula_units": 3.7, "states_of_both_spins_at_fermi_level_per_eV_per_atom": 0.19, "plasma_energy_eV": 4.7, "root_mean_square_fermi_speed_1e6_m_per_s": 0.79, "coupling_weighted_logarithmic_mean_phonon_energy_meV": 20, "coupling_weighted_root_mean_square_phonon_energy_meV": 25, "lambda_times_mean_square_phonon_energy_meV2": 41, "phonon_energy_below_which_half_of_lambda_lies_meV": 20, "highest_phonon_energy_meV": 47}, "ground_state": {"method": "r²SCAN", "program": "dft", "energy_above_hull_meV_per_atom": 0, "magnetic_order": "none"}, "notes_on_the_results": {"notes": ["With an eighth of the points on the mesh for the Fermi surface, λ comes out 3% higher. The full mesh's density of states is within 3% of the converged one. The phonons' own mesh wasn't refined. At q = (0.5, 0, 0), q = (0.5, 0, 0.5), q = (0.5, 0.5, 0) and q = (0.5, 0.5, 0.5) in the reciprocal axes of the cell that is given, where a distortion would double the primitive cell, the phonons are merely interpolated, so an instability there could be missed."]}, "run_times": {"this_property": ["r²SCAN single point, 2 runs (8 atoms): 6 s (96 k-points) and 12 s (768 k-points) on 4 vCPUs (Intel Xeon).", "r²SCAN relaxation (8 atoms, 360 k-points, 3 steps): 12 s on 4 vCPUs (Intel Xeon).", "r²SCAN DFPT electron–phonon coupling with its ground state, Boltzmann resistivity and Eliashberg equations (8 atoms, 486 k-points, 18-point q-mesh, 9,216-point fine k- and q-mesh): 6.7 min on 60 vCPUs (Intel Xeon).", "Together these used 6.7 vCPU-hours."]}}